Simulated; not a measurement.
{"formula": "Na14Mg2Te9", "space_group": "P-3", "property": "point defect", "of": {"defect": "Al on Mg's site"}, "method": {"name": "DD-RSH-CAM supercell at one k-point, with the atoms held where r²SCAN+rVV10 left them after a search in PBEsol, and corrected for its size", "program": "VASP 6.6.1, with our DFT code for the band gap and the permittivities, and pydefect 0.10.1 for the correction", "known_error": "Seventeen donors' levels were 0.19 eV from measured ones on average, but the six deeper than 0.1 eV were 0.4 off and the worst 1.7."}, "notes": ["Charges from +1 to −1 were calculated, in a supercell of 75 atoms whose images lie 15.1 Å apart. There, at one mean-value k-point, away from Γ, VASP relaxed ten defect structures with PBEsol, and then, with r²SCAN+rVV10, the best at each charge that the defect held. A relaxation stops, often at its first step in the second functional, once it is predicted to gain under 4 meV more in the first or 8 meV in the second, and that gain is counted. One that runs out of steps may have up to 50 meV left. The size correction (after Kumagai and Oba) uses a static permittivity of 6.5 to 6.7 by axis.", "VASP then ran DD-RSH-CAM on four of the defect's structures and on the perfect cell, with the atoms held. Those are the states that were stable in r²SCAN or might become so, and the hybrid hasn't tested any other charge. The valence-band top is the perfect cell's highest level, moved by r²SCAN's step from its k-point to the true top, and the gap of 4.0 eV is DD-RSH-CAM's by our DFT code. These values leave out spin–orbit coupling, which narrows the ground state's gap by 0.23 eV. DD-RSH-CAM's share of exact exchange falls from 100% at short range to 26% at long range, which is the inverse of the crystal's electronic permittivity, and is half way between at 0.5 Å.", "Only the nearest neighbours are listed, so longer bonds may be left out.", "The remaining notes are on the crystal's structure and ground state.", "The gap in r²SCAN+rVV10 is typically 20 to 30% too narrow, by our tests.", "With spin–orbit coupling a gap in r²SCAN+rVV10 is usually too narrow, so it needn't be nearer the real one than the gap without."], "caution": "Some of these results are doubtful; see the notes after them.", "values": {"host_band_gap_eV": 4.02, "stable_charges": [1, 0, -1], "further_charges_may_be_stable": true, "transition_levels": [{"charges": "+1/0", "above_valence_band_eV": 3.54, "below_conduction_band_eV": 0.48}, {"charges": "0/-1", "above_valence_band_eV": 3.58, "below_conduction_band_eV": 0.44}]}, "structure": {"cell": {"a": 8.786, "c": 12.303}, "sites": [["Na", "2c", 0, 0, 0.251], ["Na", "6g", 0.0241, 0.3498, 0.0891], ["Na", "6g", 0.0538, 0.682, 0.4078], ["Mg", "2d", "1/3", "2/3", 0.7422], ["Te", "1a", 0, 0, 0], ["Te", "2d", "1/3", "2/3", 0.9715], ["Te", "6g", 0.0465, 0.6938, 0.6629]], "relaxed_in": "r²SCAN+rVV10", "starting_structure": "a calculated one from the Alexandria database"}, "ground_state": {"method": "r²SCAN+rVV10", "program": "our DFT code", "energy_above_hull_meV_per_atom": 7, "magnetic_order": "none"}, "notes_on_the_results": {"notes": ["As the Fermi level rises through the gap, the defect's charge goes from +1 to 0, then −1. (+1/0) lies 3.54 eV above the valence-band top and 0.48 eV below the conduction-band bottom. (0/−1) lies 3.58 eV above the valence-band top and 0.44 eV below the conduction-band bottom.", "Counting from the valence-band top, the study from r²SCAN+rVV10's energies, in HSE06's gap of 3.0 eV, has (+1/0) at 2.35 eV. That puts (+1/0) 0.68 eV below HSE06's conduction-band bottom. That study's energy at a charge of 0 isn't plain r²SCAN's, whose self-interaction tends to spread a carrier. The trapped electron's energy is taken from its orbital, as calculated in the same structure without that carrier. Not all of that study's levels are settled.", "At a charge of +1, it has 4 Te at 2.66 Å, where Mg had 4 Te at 2.82 Å. At a charge of 0, with one unpaired electron and 51% of the atoms' spin on one Al and one Te, it has 4 Te at 2.83 Å, where Mg had 4 Te at 2.82 Å. At a charge of −1, it has 4 Te at 3.04 to 3.34 Å and 3 Na at 3.40 to 3.46 Å, where Mg had 4 Te at 2.82 Å.", "With self-interaction taken out, the study in r²SCAN traps an electron 0.68 eV from the conduction-band bottom, at a charge of 0. Methods can differ by half an eV or more on such a carrier, even on one structure.", "No starting structure put a second electron into the first one's distortion, so a state with two may lie lower than any here, which would deepen its level or add one.", "The charge 0 is stable by only 0.02 eV, which is within this method's error, so it may not be stable at all.", "The remaining notes are on the crystal's structure and ground state.", "The ground state's band edges weren't searched for again with spin–orbit coupling, so its gap with that may be too wide."]}, "run_times": {"this_property": ["Our DFT code, r²SCAN DFPT permittivity and Born charges with their ground state (25 atoms, 18 k-points, further k-points of its own for the field's response): 67 s on 16 vCPUs (Intel Xeon).", "Our DFT code, RPA@r²SCAN dielectric matrix at one q-point with its ground state (25 atoms, 1 k-point, 3,431 empty bands, 100 eV screening cutoff): 4.2 min on 16 vCPUs (Intel Xeon).", "Our DFT code, DD-RSH-CAM single point (25 atoms, 18 k-points): 3.7 min on 32 vCPUs (Intel Xeon).", "Our DFT code, DD-RSH-CAM's screened stand-in single point with band energies (25 atoms, 18 k-points, bands at 2 k-points): 4.2 min on 32 vCPUs (Intel Xeon).", "Our DFT code, r²SCAN single point (25 atoms, 18 k-points): 22 s on 4 vCPUs (Intel Xeon).", "Our DFT code, r²SCAN single point (25 atoms, 48 k-points): 14 s on 16 vCPUs (Intel Xeon).", "Our DFT code, r²SCAN single point with band energies, 3 runs (25 atoms): from 15 s (24 k-points, bands at 4 k-points) to 28 s (18 k-points, bands at 37 k-points) on 16 vCPUs (Intel Xeon), summing to 67 s.", "Our DFT code, HSE06 single point with band energies (25 atoms, 18 k-points, bands at 2 k-points): 3.5 min on 32 vCPUs (Intel Xeon).", "Our DFT code, r²SCAN DFPT Γ-point phonons, permittivity and Born charges with their ground state (25 atoms, 18 k-points, further k-points of its own for the field's response): 3.1 min on 16 vCPUs (Intel Xeon).", "pydefect, finite-size charge corrections, 16 runs: 2 to 4 s each on 4 vCPUs, summing to 35 s.", "Its runs, timed or not, include those on the perfect crystal, and the semilocal search for the defect's structures."]}}